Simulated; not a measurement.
{"formula": "AlN", "crystal": "AlN", "space_group": "P6_3mc", "property": "how much a point defect lowers the lattice thermal conductivity", "of": {"defect": "Ru on Al's site", "site": "2b (0.3333, 0.6667, 0.0017)", "charge": 1, "unpaired_electrons": 0, "guest's_distance_from_that_site_in_r²SCAN_Å": 0.17, "masses_amu": {"Ru": 101.1, "Al": 27.0}, "1e20_per_cm3_as_percent_of_the_atoms": 0.1}, "series": ["Defects on Al's site in AlN, at a charge of +1, as scatterers of heat", "Ru on Al's site in AlN, at each charge, as a scatterer of heat", "Ru on Al's site in different crystals, at a charge of +1, as a scatterer of heat"], "method": {"programs": "VASP 6.6.1 for the forces, phono3py 4.13 for three-phonon scattering and the Boltzmann equation, FourPhonon 1.3 for four-phonon scattering, and our own scripts for the sum over the three lowest branches, isotope scattering (by Tamura's formula), relaxations, force constants and T-matrix", "steps": ["The defect's spin and starting structure were taken from a separate search of ours in VASP, among several structures. By that search's energies in r²SCAN, set against HSE06's band edges, this is its stable charge for Fermi levels from 1.08 to 2.93 eV above the valence-band top, in a gap of 5.6 eV.", "It was relaxed in r²SCAN in supercells of 72 and 192 sites, and from r²SCAN's structure in HSE06 and in PBEsol in 72, each at that method's own lattice constants, in a uniform background charge. Since one k-point can distort a defect in the small supercell, r²SCAN relaxed it there with 3 symmetric ones, and the force that one alone then leaves was taken out of the other two methods' relaxations. Its distances and stretching constants are given for the large supercell in r²SCAN, and for the small one in the other two.", "In each of those, force constants were calculated for the guest and its first neighbours, and for any far-moved or spin-bearing atoms and their neighbours, by moves of ±0.02 Å, with symmetry used for equivalent atoms. In r²SCAN's small supercell that was done for the nearest 18 atoms, out to about the second neighbours, and every method takes the outer ones' part from there. HSE06 and PBEsol take the change from the small supercell to the large one from r²SCAN. Further out, to about 9 Å, the change in the force constants comes from the defect's strain and the pure crystal's third-order constants.", "Each phonon's rate of scattering is the T-matrix's, which holds to all orders for one defect in an endless crystal (after Mingo and others, 2010). It's averaged over the defect's orientations, multiplied by the concentration, and added to the phonon's other rates. A rate that is given for a frequency is a weighted mean over the phonons within about 12% of it, each scaled to it as the fourth power (or within about 20% and as the square, for the pure crystal's). So near a sharp resonance it can be far from the rate at that very frequency. Mass and bonds interfere, so their separate parts don't add up to the whole. A resonance here is a frequency at which one scattering channel's phase shift rises through an odd multiple of π/2, where that channel scatters as strongly as it can. It may be sharp or very broad, and is counted only if the shift goes on by at least 0.1π before it falls back. The shifts are found with the crystal's spectrum smoothed over about 0.2% of its highest frequency, so a resonance that needs a sharper feature of that spectrum, such as a flat band's edge, isn't counted. In 200 tests on coarser grids of frequencies and wavevectors, 96% gave the same result within 3%. In the others the lowest resonance moved by up to 60%, or was found on only one grid.", "The pure crystal was relaxed in each method, at 0 K and with no thermal expansion. HSE06's was relaxed in r²SCAN with the hybrid's change in the forces and stress added, as found in a supercell of 72 atoms.", "Its harmonic force constants come from moving each atom by ±0.02 Å, in r²SCAN in a supercell of 192 atoms. HSE06's and PBEsol's are those, plus the method's own difference from r²SCAN in 72 atoms. Each supercell has one k-point, away from Γ, and a cutoff of 420 eV. The dipoles' long-range part has VASP's Born charges in PBEsol, and the electronic permittivity in r²SCAN from our DFT code. It's multiplied by 1.01 in HSE06 and 0.92 in PBEsol, as fitted to their distant force constants.", "Its third- and fourth-order constants were fitted to the forces in small, randomly shaken supercells, in r²SCAN and in PBEsol. HSE06 has no fit of its own. It takes r²SCAN's, with the third order multiplied by 0.99, the ratio of the two methods' cubic forces in one shaken supercell.", "The conductivity is the lattice's alone, with three-phonon, four-phonon and natural isotope scattering, and is a mean over directions unless one is named. Relaxation times were summed over a mesh of 10,625 wavevectors, except in the three lowest branches, which our own script summed over 6,000 distinct ones that crowd towards Γ. There the three- and four-phonon rates are interpolated, with the three-phonon ones near Γ calculated on meshes two and four times as fine. For longer waves than were calculated, both are taken to fall as the square of the frequency. What the full solution of the Boltzmann equation adds to the relaxation times' result was taken from a mesh of 2,025 wavevectors, and the tunnelling between branches was added."], "known_error": "This method missed our pass mark against measurements at 300 K. For 11 impurities that give few free carriers, r²SCAN's added thermal resistivity is typically off by a factor of 1.6, either way, where the mark was 1.5. The worst three are off by 2.5 to 3, and the conductivity itself typically by 22%. Of 21 pairs of their samples that differ clearly, 15 are in the right order. A twelfth impurity gave no result. It's much worse for dopants that give free carriers. For five in Si, 3C-SiC and GaN, the measured added resistivity is typically four times r²SCAN's, and can be far more, probably because the carriers' own scattering is left out. So these values aren't those of a crystal with that many free carriers. The change in the force constants is cut off beyond the nearest atoms, in every method alike. Against r²SCAN's own forces for a frozen sound wave, on ten dopants, that put the bonds' part of the scattering off by about 10% in the middle of the acoustic band, and by a typical factor of 1.5 (2.7 at worst) at the lowest frequencies tested, either way. Against published calculations of 12 defects, r²SCAN's added resistivity is within 40% for nine. For three shallow dopants it's about two to four times smaller than theirs, which we haven't explained."}, "results": {"r²SCAN": {"mean_conductivity_at_300_K_without_free_carriers_W_per_m_K": {"pure": 339, "1e17 per cm³": 337, "1e18 per cm³": 322, "1e19 per cm³": 256, "1e20 per cm³": 126, "1e21 per cm³": 37.1}, "defects_per_cm3_that_lower_it_by": {"a tenth": 2.5e+18, "half": 4.8e+19}, "with_1e20_defects_per_cm3": {"fall_at_300_K_percent": 63, "added_thermal_resistivity_at_300_K_m_K_per_kW": 5.0, "conductivity_at_300_K_with_part_of_the_scattering_W_per_m_K": {"the change of mass alone": 148, "the change of the bonds alone": 203}, "other_conductivities_W_per_m_K": {"across c, at 300 K": {"pure": 347, "with_defects": 126}, "along c, at 300 K": {"pure": 324, "with_defects": 125}, "at 200 K": {"pure": 724, "with_defects": 166}, "at 400 K": {"pure": 219, "with_defects": 102}, "at 600 K": {"pure": 129, "with_defects": 74.4}, "with boundaries that limit free paths to 20 nm, at 300 K": {"pure": 36.8, "with_defects": 28.8}, "with boundaries that limit free paths to 100 nm, at 300 K": {"pure": 103, "with_defects": 58.2}, "with boundaries that limit free paths to 1000 nm, at 300 K": {"pure": 227, "with_defects": 87.3}}, "below_which_half_of_the_heat_is_carried_by_relaxation_times_at_300_K": {"frequency_THz": {"pure": 5.4}, "free_path_nm": {"pure": 280}}, "mean_scattering_rates_of_phonons_at_300_K_per_ns": {"2 THz": {"by_the_defects": 4.4, "by_their_mass_alone": 1.1, "by_their_bonds_alone": 0.44, "in_the_pure_crystal": 3.2}, "3 THz": {"by_the_defects": 200, "by_their_mass_alone": 8.9, "by_their_bonds_alone": 3.5, "in_the_pure_crystal": 7.0}, "4 THz": {"by_the_defects": 190, "by_their_mass_alone": 64, "by_their_bonds_alone": 38, "in_the_pure_crystal": 13}, "6 THz": {"by_the_defects": 91, "by_their_mass_alone": 180, "by_their_bonds_alone": 60, "in_the_pure_crystal": 32}, "8 THz": {"by_the_defects": 84, "by_their_mass_alone": 59, "by_their_bonds_alone": 75, "in_the_pure_crystal": 63}, "12 THz": {"by_the_defects": 88, "by_their_mass_alone": 65, "by_their_bonds_alone": 49, "in_the_pure_crystal": 150}}}, "lowest_resonance": {"frequency_THz": 2.8}, "the_guest's_neighbours": [{"to": "3 N", "distance_Å": 1.95, "stretching_constant_eV_per_Å2": 12.7}, {"to": "1 N", "distance_Å": 2.05, "stretching_constant_eV_per_Å2": 8.1}], "Al's_neighbours_in_the_pure_crystal": [{"to": "3 N", "distance_Å": 1.89, "stretching_constant_eV_per_Å2": 9.0}, {"to": "1 N", "distance_Å": 1.9, "stretching_constant_eV_per_Å2": 8.2}], "principal_stiffnesses_against_moving_that_atom_alone_eV_per_Å2": {"Ru": [13.0, 26.5, 26.5], "Al in the pure crystal": [20.8, 23.0, 23.0]}}, "HSE06": {"mean_conductivity_at_300_K_without_free_carriers_W_per_m_K": {"pure": 334, "1e17 per cm³": 332, "1e18 per cm³": 318, "1e19 per cm³": 254, "1e20 per cm³": 126, "1e21 per cm³": 37.2}, "defects_per_cm3_that_lower_it_by": {"a tenth": 2.5e+18, "half": 4.9e+19}, "with_1e20_defects_per_cm3": {"fall_at_300_K_percent": 62, "added_thermal_resistivity_at_300_K_m_K_per_kW": 5.0, "conductivity_at_300_K_with_part_of_the_scattering_W_per_m_K": {"the change of mass alone": 147, "the change of the bonds alone": 206}, "other_conductivities_W_per_m_K": {"across c, at 300 K": {"pure": 342, "with_defects": 126}, "along c, at 300 K": {"pure": 320, "with_defects": 125}, "at 200 K": {"pure": 712, "with_defects": 166}, "at 400 K": {"pure": 216, "with_defects": 102}, "at 600 K": {"pure": 127, "with_defects": 74.2}, "with boundaries that limit free paths to 20 nm, at 300 K": {"pure": 36.8, "with_defects": 28.9}, "with boundaries that limit free paths to 100 nm, at 300 K": {"pure": 102, "with_defects": 58.4}, "with boundaries that limit free paths to 1000 nm, at 300 K": {"pure": 224, "with_defects": 87.6}}, "below_which_half_of_the_heat_is_carried_by_relaxation_times_at_300_K": {"frequency_THz": {"pure": 5.3}, "free_path_nm": {"pure": 280}}, "mean_scattering_rates_of_phonons_at_300_K_per_ns": {"2 THz": {"by_the_defects": 4.4, "by_their_mass_alone": 1.2, "by_their_bonds_alone": 0.49, "in_the_pure_crystal": 3.3}, "3 THz": {"by_the_defects": 240, "by_their_mass_alone": 9.2, "by_their_bonds_alone": 4.0, "in_the_pure_crystal": 7.1}, "4 THz": {"by_the_defects": 180, "by_their_mass_alone": 67, "by_their_bonds_alone": 39, "in_the_pure_crystal": 14}, "6 THz": {"by_the_defects": 93, "by_their_mass_alone": 180, "by_their_bonds_alone": 58, "in_the_pure_crystal": 32}, "8 THz": {"by_the_defects": 82, "by_their_mass_alone": 60, "by_their_bonds_alone": 70, "in_the_pure_crystal": 65}, "12 THz": {"by_the_defects": 84, "by_their_mass_alone": 65, "by_their_bonds_alone": 44, "in_the_pure_crystal": 150}}}, "lowest_resonance": {"frequency_THz": 2.8}, "the_guest's_neighbours": [{"to": "3 N", "distance_Å": 1.94, "stretching_constant_eV_per_Å2": 13.1}, {"to": "1 N", "distance_Å": 2.03, "stretching_constant_eV_per_Å2": 8.9}], "Al's_neighbours_in_the_pure_crystal": [{"to": "3 N", "distance_Å": 1.89, "stretching_constant_eV_per_Å2": 8.8}, {"to": "1 N", "distance_Å": 1.9, "stretching_constant_eV_per_Å2": 7.9}], "principal_stiffnesses_against_moving_that_atom_alone_eV_per_Å2": {"Ru": [14.7, 27.4, 27.4], "Al in the pure crystal": [20.6, 22.8, 22.8]}}, "PBEsol": {"mean_conductivity_at_300_K_without_free_carriers_W_per_m_K": {"pure": 308, "1e17 per cm³": 306, "1e18 per cm³": 294, "1e19 per cm³": 233, "1e20 per cm³": 113, "1e21 per cm³": 33.0}, "defects_per_cm3_that_lower_it_by": {"a tenth": 2.6e+18, "half": 4.7e+19}, "with_1e20_defects_per_cm3": {"fall_at_300_K_percent": 63, "added_thermal_resistivity_at_300_K_m_K_per_kW": 5.6, "conductivity_at_300_K_with_part_of_the_scattering_W_per_m_K": {"the change of mass alone": 136, "the change of the bonds alone": 183}, "other_conductivities_W_per_m_K": {"across c, at 300 K": {"pure": 314, "with_defects": 112}, "along c, at 300 K": {"pure": 297, "with_defects": 113}, "at 200 K": {"pure": 644, "with_defects": 146}, "at 400 K": {"pure": 201, "with_defects": 92.1}, "at 600 K": {"pure": 118, "with_defects": 67.7}, "with boundaries that limit free paths to 20 nm, at 300 K": {"pure": 35.5, "with_defects": 27.4}, "with boundaries that limit free paths to 100 nm, at 300 K": {"pure": 97.6, "with_defects": 54.2}, "with boundaries that limit free paths to 1000 nm, at 300 K": {"pure": 211, "with_defects": 80.2}}, "below_which_half_of_the_heat_is_carried_by_relaxation_times_at_300_K": {"frequency_THz": {"pure": 5.2}, "free_path_nm": {"pure": 260}}, "mean_scattering_rates_of_phonons_at_300_K_per_ns": {"2 THz": {"by_the_defects": 6.6, "by_their_mass_alone": 1.4, "by_their_bonds_alone": 0.62, "in_the_pure_crystal": 3.7}, "3 THz": {"by_the_defects": 110, "by_their_mass_alone": 12, "by_their_bonds_alone": 5.3, "in_the_pure_crystal": 7.8}, "4 THz": {"by_the_defects": 200, "by_their_mass_alone": 91, "by_their_bonds_alone": 65, "in_the_pure_crystal": 15}, "6 THz": {"by_the_defects": 87, "by_their_mass_alone": 130, "by_their_bonds_alone": 70, "in_the_pure_crystal": 36}, "8 THz": {"by_the_defects": 96, "by_their_mass_alone": 64, "by_their_bonds_alone": 73, "in_the_pure_crystal": 70}, "12 THz": {"by_the_defects": 94, "by_their_mass_alone": 61, "by_their_bonds_alone": 54, "in_the_pure_crystal": 180}}}, "lowest_resonance": {"frequency_THz": 2.6}, "the_guest's_neighbours": [{"to": "3 N", "distance_Å": 1.93, "stretching_constant_eV_per_Å2": 13.3}, {"to": "1 N", "distance_Å": 2.05, "stretching_constant_eV_per_Å2": 7.7}], "Al's_neighbours_in_the_pure_crystal": [{"to": "3 N", "distance_Å": 1.89, "stretching_constant_eV_per_Å2": 8.8}, {"to": "1 N", "distance_Å": 1.9, "stretching_constant_eV_per_Å2": 7.9}], "principal_stiffnesses_against_moving_that_atom_alone_eV_per_Å2": {"Ru": [12.1, 27.7, 27.7], "Al in the pure crystal": [19.6, 21.8, 21.8]}}}, "agreement": "At 300 K, 1e20 of these defects per cm³ lower the mean conductivity by 63% in r²SCAN, 62% in HSE06 and 63% in PBEsol. So the methods agree closely on the added resistivity, whose largest value is 1.14 times the smallest. Beside that of the Al that it replaces, the guest's mean stiffness is 1% lower in r²SCAN, 5% higher in HSE06 and 7% higher in PBEsol. In every method the change of mass alone scatters more than that of the bonds. The lowest resonance is at 2.8 THz in r²SCAN, 2.8 THz in HSE06 and 2.6 THz in PBEsol.", "structure": {"host": {"cell_in_Å": {"r²SCAN": {"a": 3.105, "c": 4.976}, "HSE06": {"a": 3.104, "c": 4.975}, "PBEsol": {"a": 3.113, "c": 4.982}}, "sites_in_r²SCAN": [["Al", "2b", 0.3333, 0.6667, 0.0017], ["N", "2b", 0.3333, 0.6667, 0.3833]], "starting_structure": "a measured one from the Crystallography Open Database"}, "the_guest's_place_in_r²SCAN_as_fractions_of_the_cell": [0.332, 0.666, 0.968], "nearby_atoms_in_r²SCAN_in_Å_from_the_guest_with_x_along_a_and_y_in_the_plane_of_a_and_b": [["Ru", 0.0, 0.0, 0.0], ["N", 1.65, -0.94, -0.45], ["N", 0.0, 1.9, -0.45], ["N", -1.64, -0.95, -0.46], ["N", 0.0, 0.0, 2.05], ["N", 0.0, 0.0, -2.84], ["Al", 1.59, -0.91, -2.37], ["Al", 0.0, 1.83, -2.37], ["Al", -1.58, -0.91, -2.37], ["Al", -1.59, 2.73, 0.19], ["Al", 1.57, -2.74, 0.19], ["Al", -3.16, 0.02, 0.19], ["Al", -1.56, -2.74, 0.19], ["Al", 3.16, 0.02, 0.19], ["Al", 1.6, 2.73, 0.19], ["Al", 1.57, -0.9, 2.65], ["Al", 0.0, 1.81, 2.65], ["Al", -1.56, -0.9, 2.65]]}, "notes": {"on all the methods": ["These values are for this defect alone, spread at random, with no clusters or precipitates. The higher concentrations may be far more than the crystal can dissolve.", "A charged defect comes with free carriers or with other defects that balance its charge, and their own scattering is left out, as is any heat that carriers conduct. For a shallow dopant, the free carriers can scatter more than the dopant does.", "The charge's pull on the ions is included only within the supercell. In 16 tests in r²SCAN, carrying it on to 11 Å by Coulomb's law typically raised the added resistivity by about 10% (from −4 to +21%), so it's probably a little low here, unless other charges screen that pull. The rates at the lowest frequencies typically rose by half, and at most nearly threefold, while some others fell. In 56 more tests it moved the lowest resonance by over 10% in about a tenth, and at most by a factor of two.", "Spin–orbit coupling is left out.", "In r²SCAN, the added resistivity at 1e20 per cm³ changes by 1.9% without the finest mesh of wavevectors, by relaxation times, and by 3% if the second neighbours' own force constants come from the strain alone.", "In the small supercell, one k-point leaves a force of up to 0.11 eV/Å in r²SCAN on the structure that was relaxed with several. So the defect feels its periodic images strongly there, and the other methods' differences from r²SCAN are less sure.", "The pure crystal's own force constants and scattering rates were calculated once beforehand, in 203 core-hours, which the runs below leave out.", "VASP prints its BRMIX warning once in a charged cell's first, rough run, since that starts from neutral atoms' density. That one is harmless."]}, "run_times": ["r²SCAN relaxation in VASP, 2 runs (72 to 192 atoms): 405 to 514 s each on 32 vCPUs (AMD EPYC, Intel Xeon).", "r²SCAN relaxation in VASP (72 atoms): 74 s on 16 vCPUs (AMD EPYC).", "r²SCAN force constants in VASP (72 atoms): 1,718 s on 16 vCPUs (AMD EPYC).", "the change in the force constants, and the supercell's stability, 4 runs: 2 to 3 s each on 4 vCPUs (AMD EPYC).", "r²SCAN force constants in VASP, 2 runs (192 atoms): 988 to 1,189 s each on 32 vCPUs (AMD EPYC, Intel Xeon).", "the T-matrix, and the Boltzmann equation in phono3py, 3 runs: 225 to 286 s each on 16 vCPUs (AMD EPYC).", "the scattering's phase shifts, for any resonances, 3 runs: 60 to 77 s each on 16 vCPUs (Intel Xeon).", "HSE06 relaxation in VASP (72 atoms): 328 s on 16 vCPUs (Intel Xeon).", "HSE06 force constants in VASP (72 atoms): 1,397 s on 16 vCPUs (AMD EPYC).", "PBEsol relaxation in VASP (72 atoms): 131 s on 16 vCPUs (AMD EPYC).", "PBEsol force constants in VASP (72 atoms): 375 s on 16 vCPUs (AMD EPYC)."]}